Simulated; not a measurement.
{"formula": "Ba2AuGeSi2", "space_group": "Fmmm", "property": "plasma frequency and Fermi velocity", "method": {"name": "r²SCAN", "program": "The DFT code and BoltzTraP2 26.3.1", "known_error": "In our tests on 28 metals, its plasma frequencies missed the measured ones by 13% in the median and were mostly too high, most of all in the magnets Fe and FeSn, at 1.7 and 2.6 times the measured."}, "notes": ["BoltzTraP2 interpolated the bands from 320 irreducible k-points. The sums over the Fermi surface are at 300 K, without spin–orbit coupling. The plasma frequency is Drude's, unscreened. All electrons are taken to have one mean free path λ, which isn't calculated. Correlations that make electrons heavier are left out."], "caution": "Some of these results are doubtful; see the notes after them.", "structure": {"cell": {"a": 8.598, "b": 10.033, "c": 14.893}, "sites": [["Ba", "8f", 0.25, 0.25, 0.25], ["Ba", "8h", 0, 0.2451, 0], ["Au", "8i", 0, 0, 0.3399], ["Ge", "8i", 0, 0, 0.1626], ["Si", "16n", 0.2478, 0, 0.08]], "relaxed_in": "r²SCAN", "starting_structure": "a calculated one from the Open Quantum Materials Database"}, "values": {"plasma_frequency_eV": 1.24, "rms_fermi_velocity_1e5_m_per_s": 3.32, "resistivity_times_mean_free_path_1e-16_ohm_m2": 114, "lowest_plasma_frequency_eV": 0.93, "highest_plasma_frequency_eV": 1.6, "resistivity_times_mean_free_path_along_best_axis_1e-16_ohm_m2": 77.1, "resistivity_times_mean_free_path_along_worst_axis_1e-16_ohm_m2": 164}, "ground_state": {"method": "r²SCAN", "program": "dft", "energy_above_hull_meV_per_atom": 0, "magnetic_order": "none"}, "notes_on_the_results": {"notes": ["The plasma frequency is 1.60 eV along a, 1.08 along b and 0.93 along c, with a root mean square of 1.24. On their own k-mesh, these sums have 0.14 states per eV and atom at the Fermi level.", "The resistivity times λ is 77.1 × 10⁻¹⁶ Ω m² along a, 137 along b and 164 along c, with a harmonic mean of 114.", "In this method it has few carriers, whose number rests on a slight overlap of the bands, so these figures are only rough."]}, "run_times": {"this_property": ["r²SCAN single point with band energies, 5 runs (12 atoms, 144 k-points): from 9 s (bands at 48 k-points) to 28 s (bands at 320 k-points) on 16 vCPUs (AMD EPYC), summing to 95 s.", "BoltzTraP2, band interpolation and Boltzmann transport, 3 runs (12 atoms, 6 bands): from 2 s (48 irreducible k-points) to 4 s (320 irreducible k-points) on 4 vCPUs (AMD EPYC), summing to 8 s.", "Together these used 26 vCPU-minutes."]}}